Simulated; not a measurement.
{"formula": "Rb2SrP2O7", "space_group": "C2/c", "property": "lattice thermal conductivity", "of": {"temperature_K": 300}, "method": {"name": "the phonons' Boltzmann equation with three-phonon, four-phonon and isotope scattering, and wave-like tunnelling between branches, on forces from r²SCAN", "program": "The DFT code, phono3py 4.13 and FourPhonon 1.3, with our own scripts for the force constants", "known_error": "In our tests near 300 K, some in PBEsol, crystals that were too anharmonic for this method or had imaginary modes came out at 0.3 to 4 times the measured value."}, "notes": ["An element's sites are numbered in the order in which the structure lists them.", "Wavevectors q are in the reciprocal axes of the conventional cell.", "The remaining notes are on the crystal's structure and ground state.", "The gap in r²SCAN is typically 20 to 30% too narrow, by our tests."], "caution": "Some of these results are doubtful; see the notes after them.", "values": {"conductivity_W_per_m_K": null}, "structure": {"cell": {"a": 10.293, "b": 5.884, "c": 13.477, "beta": 107.02}, "sites": [["Rb", "8f", 0.149, 0.2182, 0.6664], ["Sr", "4c", 0.25, 0.25, 0], ["P", "8f", 0.0268, 0.2743, 0.3648], ["O", "4e", 0, 0.1575, 0.25], ["O", "8f", 0.1007, 0.5023, 0.8643], ["O", "8f", 0.115, 0.3058, 0.1234], ["O", "8f", 0.1103, 0.0943, 0.4357]], "relaxed_in": "r²SCAN", "starting_structure": "a measured one from the Crystallography Open Database"}, "ground_state": {"method": "r²SCAN", "program": "dft", "energy_above_hull_meV_per_atom": 0, "magnetic_order": "none"}, "notes_on_the_results": {"notes": ["The conductivity isn't settled, since the calculation gives its phonons a mean width of 8.4% of their frequencies, which is too wide for the method, whose limit is 8%. That width may be the method's error, since the crystal has stiff bonds, with phonons up to 1202 cm⁻¹, and where such bonds swing, as in a molecular ion, this method can overstate four-phonon scattering. Without four-phonon scattering, whose calculated rates are unsure once they are so high, the mean width would be 3.7%. The fitted force constants give no imaginary phonon.", "The solution itself came to 0.68 W/(m K), as a mean over directions. That and the figures below may be far off, and count as no values. In our tests, crystals that were too anharmonic mostly came out at 0.4 to 0.9 times their measured conductivities, but CuI at 4 times. The force constants were fitted to the forces in 70 randomly displaced supercells, with Born charges found by perturbation theory with r²SCAN.", "By direction, the solution came to 0.68 W/(m K) along a, 0.66 along b and 0.73 along c, and its principal values are 0.62, 0.66 and 0.75. The lowest lies 24° from the normal to b and c.", "The heat capacity is 1.83 MJ/(m³ K). In displacements as large as classical thermal motion's, the cubic forces are 14% of the harmonic ones. The strongest bonds set that figure, which says little of a loosely held atom. Over all the modes, most of which carry little heat, the phonons' widths are on average 8.4% of their frequencies, and would be 3.7% without four-phonon scattering. Four-phonon collisions make 44% of the scattering of those that carry the heat.", "Half of the heat is carried by phonons below 71 cm⁻¹, and nine tenths below 535, in a spectrum that reaches 1202 and whose widest gap runs from 715 to 870. Half is carried by free paths of over 2.0 nm, in modes that hold 2.6% of the heat capacity. Half is carried by phonons that are faster than 1.6 km/s, and half by those that live longer than 1.3 ps. These medians follow whichever modes still carry the heat, so more scattering can raise them.", "By frequency, in steps of 100 cm⁻¹ from zero, the shares of the heat are 60, 16, 4, 2, 0 and 14%, with 4% above 600. By branch, counted from the lowest at each wavevector, the first 6 carry 15, 17, 5, 3, 4 and 2%, and the other 66 together 54%.", "These are the 8 modes with the largest shares of the heat on this mesh of 270 wavevectors, each with its number of equivalent wavevectors, its frequency, speed and lifetime, and their joint share: branch 1 at q = (0, 1/9, 0), ×2, 14 cm⁻¹, 2.1 km/s, 20 ps, 3.2%; branch 1 at q = (0, 0, 1/3), ×2, 21 cm⁻¹, 2.2 km/s, 12 ps, 3.0%; branch 2 at q = (1/5, 1/9, 0), ×4, 26 cm⁻¹, 3.0 km/s, 4.8 ps, 2.9%; branch 2 at q = (0, 1/9, 0), ×2, 18 cm⁻¹, 2.6 km/s, 8.6 ps, 2.1%; branch 2 at q = (1/5, 1/9, −1/3), ×4, 33 cm⁻¹, 2.8 km/s, 3.0 ps, 1.9%; branch 3 at q = (1/5, 0, 0), ×2, 31 cm⁻¹, 4.5 km/s, 2.2 ps, 1.8%; branch 1 at q = (1/5, 1/9, 0), ×4, 18 cm⁻¹, 2.0 km/s, 6.2 ps, 1.7%; branch 2 at q = (0, 1/9, 1/3), ×4, 30 cm⁻¹, 2.5 km/s, 3.0 ps, 1.6%. The modes nearest Γ also stand for the longer waves that the mesh misses, so their shares, and those of the lowest frequencies, depend on the mesh. The four-phonon rates are sampled at random, so the lifetime and share of a mode that is scattered mostly that way can be far off.", "It would be 55% higher without four-phonon scattering, the same with one isotope of each element, and the same by relaxation times, which treat every collision as resisting the flow. Tunnelling between modes gives 51% of it, or 0.35 W/(m K), which is left out of the shares of the heat above. Our own correction for the longest sound waves, which phono3py's mesh samples poorly, gives 5% of the conductivity. In grains of 100 nm, whose walls scatter every phonon, it is 0.66 W/(m K), or 97% as much. That includes 0.35 W/(m K) of tunnelling, which was calculated again with the walls' scattering added to the modes' widths. Of the heat in those grains, tunnelling aside, half is carried below 75 cm⁻¹ and nine tenths below 535, and the lowest three branches carry 34%. With tunnelling, the conductivity within such a grain is 0.66 W/(m K) along a, 0.64 along b and 0.71 along c. Tunnelling isn't calculated again for the mean values without four-phonon scattering and with one isotope of each element, but is held at 0.35 W/(m K).", "By the fitted force constants, the lowest optical mode at Γ is 42 cm⁻¹, moving the atoms mostly along b, with 37% of its kinetic energy on O (21% on O4), 28% on Rb, 23% on Sr and 12% on P; and the lowest mode of the waves that double the cell, at the zone-boundary point q = (1, 0, 0), is 26 cm⁻¹, with 54% of its kinetic energy on O (21% on O1 and 20% on O4), 20% on Rb and 17% on Sr. Under 40 cm⁻¹ the fit can be off by tens of cm⁻¹, and can hide a weak instability. A mode can be low because its atoms are heavy, so these shares needn't show which atom is held most loosely.", "At 300 K its phonons are strongly damped. Heat then also shifts their frequencies, which is left out, and can change the value by a third or more. The widths and the four-phonon share may be too high, and the conductivity too low, since the crystal has stiff bonds, with phonons up to 1202 cm⁻¹, and where such bonds swing, as in a molecular ion, this method can overstate four-phonon scattering.", "A separate calculation of its harmonic spectrum, by frozen waves, found no imaginary mode at its own wavevectors."]}, "run_times": {"this_property": ["Drawing of randomly displaced supercells: 2 s on 4 vCPUs (AMD EPYC).", "r²SCAN single point, 72 runs: from 7 s (96 atoms, 2 k-points) to 29 s (120 atoms, 6 k-points) on 16 vCPUs (AMD EPYC), summing to 16 min.", "r²SCAN single point, 2 runs (72 atoms, 2 k-points): 17 to 18 s each on 4 vCPUs (AMD EPYC).", "r²SCAN DFPT permittivity and Born charges with their ground state (24 atoms, 30 k-points, further k-points of its own for the field's response): 19 s on 16 vCPUs (AMD EPYC).", "phono3py and FourPhonon, phonon Boltzmann transport with three-phonon scattering and randomly sampled four-phonon processes, after a fit of force constants to given forces (24 atoms, 270 three-phonon q-points): 7.8 min on 16 vCPUs (AMD EPYC).", "Together these used 6.4 vCPU-hours."]}}